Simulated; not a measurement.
{"formula": "CsNaNpCl6", "space_group": "P-31c", "property": "electric field gradients and quadrupole couplings", "method": {"name": "r²SCAN+U (U = 1 eV on Np)", "program": "dft", "known_error": "In our tests on 74 crystals, none a known magnet or with a U, 83 quadrupole couplings lay typically 10% from the measured ones, but small ones can be far off, and in four salts with nearly degenerate d orbitals Fe's Mössbauer splittings were mostly 1.6 to 3 times too large."}, "notes": ["The gradients are for atoms at rest. Vzz is the tensor's principal value of largest size. A coupling is the size of eQVzz/h, for the isotope's tabulated quadrupole moment Q (Stone, IAEA, INDC(NDS)-0833, 2021).", "Spin–orbit coupling is left out, which can move the gradients at and beside Np. In our tests it moved some heavy elements' by next to nothing, and Bi's in Bi₂Se₃ by over half.", "The gradients are those of the magnetic state, whose order, uneven filling of the orbitals or slight distortion can give a site a gradient or an asymmetry that the structure's symmetry forbids. Where it makes a site's atoms differ, the largest is given. An NQR line leaves out the hyperfine field of that order, which would split it.", "The remaining notes are on the crystal's structure and ground state.", "The ground state's moments on neptunium are the spins alone, without the orbital moments that spin–orbit coupling brings. The real moments on neptunium, and their order, may be quite different, or they may vanish.", "With spin–orbit coupling a gap in r²SCAN+U is usually too narrow, so it needn't be nearer the real one than the gap without.", "r²SCAN+U can choose the wrong magnetic order, or give one to a crystal that really has none."], "caution": "The crystal's structure or ground state is in some doubt; see the notes after the results.", "structure": {"cell": {"a": 7.099, "c": 15.329}, "sites": [["Cs", "2b", 0, 0, 0], ["Na", "2c", "1/3", "2/3", 0.25], ["Np", "2d", "2/3", "1/3", 0.25], ["Cl", "12i", 0.0195, 0.378, 0.6516]], "relaxed_in": "r²SCAN+U (U = 1 eV on Np)", "starting_structure": "a calculated one from the Alexandria database"}, "values": {"sites": {"Cs": {"Vzz_1e21_V_per_m2": -3.85, "asymmetry": 0.0, "isotope": "133Cs", "quadrupole_coupling_size_MHz": 0.32, "highest_NQR_line_MHz": 0.068}, "Na": {"Vzz_1e21_V_per_m2": 0.127, "asymmetry": 0.0, "isotope": "23Na", "quadrupole_coupling_size_MHz": 0.319, "highest_NQR_line_MHz": 0.16}, "Np": {"Vzz_1e21_V_per_m2": null}, "Cl": {"Vzz_1e21_V_per_m2": 4.97, "asymmetry": 0.37, "Vzz_axis": "towards a neighbouring Np", "isotope": "35Cl", "quadrupole_coupling_size_MHz": 9.81, "highest_NQR_line_MHz": 5.02}}}, "ground_state": {"method": "r²SCAN+U", "program": "dft", "energy_above_hull_meV_per_atom": 17, "magnetic_order": "ferromagnetic", "kind_of_order_is_decided_in_this_method": false}, "notes_on_the_results": {"notes": ["In 10²¹ V/m², Vzz comes out as −0.34 (asymmetry 0.00) at Np. That isn't given as a value, since the f shell may be partly filled, and this calculation can't be relied on for which of its orbitals are filled.", "By Löwdin's projections, Cl's p orbital along the axis of Vzz holds 1.73 electrons, and the two across it 1.86 each on average. These counts move charge from anions to cations, so they compare only between sites with like neighbours, and to about 0.03 electron. In our tests an imbalance of under 0.2 electron followed the gradient poorly.", "The remaining notes are on the crystal's structure and ground state.", "The magnetic order is undecided, since the lowest states are too close to rank with confidence. The spins lie 7.1 Å or more apart and hardly couple, so they would be paramagnetic at all but the lowest temperatures.", "The electrons with a U may settle in several states, and this is the lowest that a search found in this cell."]}, "run_times": {"this_property": ["r²SCAN+U single point with electric field gradients (18 atoms, 75 k-points, spin-polarised): 13 s on 16 vCPUs (AMD EPYC).", "r²SCAN+U single point (18 atoms, 75 k-points, spin-polarised): 43 s on 16 vCPUs (Intel Xeon).", "Together these used 15 vCPU-minutes."]}}